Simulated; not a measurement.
{"formula": "VMnAs2", "space_group": "Pmc2_1", "property": "relaxed structure and formation energy", "method": {"name": "r²SCAN", "program": "dft", "known_error": "On magnetic metals in our tests, it missed measured formation enthalpies by 0.08 eV per atom and volumes by 2% on average. Its competing phases and elements may have used any of our builds. Put on one zero, their energies agreed within 0.13 meV per atom in nine of ten, but about one magnetic run in fifty ended in another state."}, "notes": ["A learned potential took the relaxation's first steps, and DFT finished it. No distortion of lower symmetry was looked for, except any that an order of spins or orbitals brings, so the crystal may be unstable against one.", "The hull is built from a list of measured and predicted phases of these elements, in the same method. Most of those were relaxed by a learned potential and then loosely by DFT, which in a few left the potential's cell as it was.", "In our tests the cohesive energies of 22 transition metals missed by 0.4 eV per atom on average, and a compound carries its elements' errors in proportion.", "The states at the Fermi level are averaged over about 0.1 eV.", "A label such as As1 counts that element's sites, in the structure's order.", "The formation energy is relative to bcc V, antiferromagnetic δ-Mn (lower in r²SCAN than its usual form) and black As (not its usual form).", "r²SCAN can give a metal moments that are too large, or that the real one lacks, and can choose the wrong order."], "caution": "Some of these results are doubtful; see the notes after them.", "structure": {"cell": {"a": 3.576, "b": 6.31, "c": 5.855}, "sites": [["V", "2a", 0, 0.0254, 0], ["Mn", "2b", 0.5, 0.4704, 0.0067], ["As", "2a", 0, 0.3305, 0.2807], ["As", "2b", 0.5, 0.1673, 0.7277]], "relaxed_in": "r²SCAN", "before_relaxation": {"source": "a calculated one from the Materials Project", "space_group": "Pmc2_1", "cell": {"a": 3.417, "b": 6.21, "c": 5.736}, "sites": [["V", "2a", 0, 0.0547, 0], ["Mn", "2b", 0.5, 0.438, 0.0082], ["As", "2a", 0, 0.3317, 0.3071], ["As", "2b", 0.5, 0.1752, 0.7012]]}}, "values": {"formation_energy_eV_per_atom": -0.515, "energy_above_hull_meV_per_atom": 37, "cohesive_energy_eV_per_atom": 3.93, "band_gap_eV": 0.0, "states_at_fermi_level_per_eV_per_atom": 0.42, "unenhanced_sommerfeld_coefficient_mJ_per_K2_per_mol_of_atoms": 1.0, "density_g_per_cm3": 6.43, "volume_Å3_per_atom": 16.51, "magnetic_order": "antiferromagnetic", "kind_of_order_is_decided_in_this_method": true, "net_moment_μB_per_formula_unit": 0.0, "dimensions_of_bonding": 3, "is_polar": true, "nearest_neighbours_Å": {"Mn–As": 2.51, "V–As": 2.53}, "neighbours": {"V": "6 As at 2.53 to 2.59 Å and 2 V at 2.94 Å [VAs₆ octahedron, angles 81 to 98°]", "Mn": "6 As at 2.51 to 2.63 Å and 2 Mn at 2.95 Å [MnAs₆ octahedron, angles 80 to 98°]", "As1": "2 V at 2.53 and 2.59 Å and 4 Mn (2 at 2.55 and 2 at 2.56 Å)", "As2": "2 Mn at 2.51 and 2.63 Å and 4 V (2 at 2.54 and 2 at 2.56 Å)"}, "shortest_distances_of_other_pairs_Å": {"V–Mn": 3.33}, "lowest_mixture_of_other_formulas": [{"formula": "MnAs", "space_group": "P6_3/mmc", "share_of_atoms": 0.5, "formation_energy_eV_per_atom": -0.446, "structure_is_from": "the Materials Project"}, {"formula": "VAs", "space_group": "Cmcm", "share_of_atoms": 0.5, "formation_energy_eV_per_atom": -0.658, "structure_is_from": "the Materials Project"}], "energy_above_that_mixture_meV_per_atom": 37}, "notes_on_the_results": {"notes": ["Through its 6 As, V shares faces with 2 V, edges with 2 V and 4 Mn, and corners with 4 V (V–As–V 131°) and 8 Mn. Through its 6 As, Mn shares faces with 2 Mn, edges with 4 V and 2 Mn, and corners with 8 V and 4 Mn (Mn–As–Mn 130°).", "Another structure of this formula, one built by analogy with a form of TcMnAs₂, in space group Pnnm, lies 28 meV per atom below the crystal. That structure has a formation energy of −0.543 eV per atom and 17.0 Å³ per atom, and is listed with 8 atoms in its primitive cell. On its own mesh of k-points, that structure's gap is zero in r²SCAN (a full calculation may find another magnetic order, and a gap that differs by about 1 eV).", "In its magnetic order, a distortion strains the crystal by up to 0.3% and shifts atoms by up to 0.01 Å, which is averaged out in the structure that is given."]}, "run_times": {"relaxation_and_ground_state": ["r²SCAN single point (8 atoms, 90 k-points, spin-polarised): 2.1 min on 4 vCPUs (AMD EPYC 9R45).", "r²SCAN relaxation, 2 runs (spin-polarised): 63 s (8 atoms, 320 k-points, 8 steps) and 3.0 min (16 atoms, 160 k-points, 12 steps) on 4 vCPUs.", "r²SCAN relaxation (16 atoms, 180 k-points, spin-polarised, 6 steps): 7 s on one H100 GPU.", "r²SCAN relaxation (16 atoms, 140 k-points, spin-polarised, 3 steps): 15 s on 16 vCPUs (AMD EPYC).", "r²SCAN single point, 8 runs (spin-polarised): from 11 s (8 atoms, 350 k-points, light settings) to 35 s (16 atoms, 180 k-points, light settings) on 16 vCPUs, summing to 2.8 min.", "r²SCAN single point, 20 runs (spin-polarised): from 19 s (8 atoms, 350 k-points, light settings) to 1.9 min (8 atoms, 720 k-points) on 4 vCPUs, summing to 17 min.", "r²SCAN single point (16 atoms, 192 k-points, spin-polarised, light settings): 3 s on one H100 GPU.", "r²SCAN single point with band energies (16 atoms, 360 k-points, bands at 252 k-points, spin-polarised): 7 s on one H100 GPU.", "Together these used 2.3 vCPU-hours and 18 s of an H100."]}}